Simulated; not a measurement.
{"material": "amorphous As₉Se₅₁Te₄₀", "nominal_atomic_percent": {"As": 9.0, "Se": 51.0, "Te": 40.0}, "how_its_cells_were_made": "A learned potential (a NEP) cooled 6 melts of about 100 atoms (starting temperature 1200 K) at 0.7 K/ps, under 0.3 GPa, and another, PET-MAD, annealed them. VASP, in r²SCAN+rVV10 without spin, then relaxed each glass's atoms and volume at 0 K. The melts were cooled under a load, which was chosen to bring six trial glasses near their measured densities. So fast a quench leaves more disorder than a real glass has, and the composition may really crystallise or unmix.", "cells": 6, "density": {"method": "The volume that VASP's r²SCAN+rVV10 gave after the learned potential's quench.", "known_error": "It was about 4% under the measured density in 32 chalcogenide glasses and films.", "g_per_cm3": 5.0}, "thermal_conductivity": {"method": "Calculated by the harmonic theory of Allen and Feldman, in r²SCAN+rVV10 without spin, by our plane-wave PAW DFT code. That relaxed each cell's atoms again at its volume, to 0.003 eV/Å, and found its force constants by perturbation theory, at 300 eV and Γ. They were interpolated to 4×4×4 wavevectors, with the long-ranged forces of the Born charges. Those forces are left out in cells 1, 2, 3, 4 and 5, where the filled and empty levels at that k-point, which may be a defect's, lie within 0.5 eV, and the levels there are smeared by 0.05 eV. A mode's diffusivity sums its couplings to the others by the heat flux, and we gave that sum's delta function a Gaussian's standard deviation of 0.29 to 0.31 meV, which is four spacings of the lower half of the modes. The modes have Bose–Einstein statistics, and the structure is frozen at every temperature. Anharmonicity, the long free paths of sound waves, any electrons' heat and a film's interfaces are left out.", "known_error": "It usually reads low, and it failed its check on changes. For about 35 chalcogenide glasses and films at room temperature, it gave a median of about 0.75 of the measured value, and 0.6 to 1.15 for eight in ten. Most bulk selenides read about 0.7, as did Ge₂Sb₂Te₅, the best-measured film, while one laboratory's films and two Te-rich glasses mostly read high. It followed the changes among bulk Ge–Ga–Se glasses, but among like tellurides it did worse than assuming none. Other temperatures are unchecked, and many such glasses soften or crystallise below 600 K.", "numerical_tests": "In tests on about ten chalcogenide cells, another k-point moved the value at 300 K by up to 4%, and the recommended 500 eV by about 1% at most. Leaving out the Born charges' forces lowered it by 2 to 6%. VASP's force constants, with our own sum, gave 7% more in one cell. Twice the atoms moved GeSe₂'s by −1 ± 3%.", "cautions": ["Some of these results are doubtful; see the notes after them."], "at_300_k_w_per_m_k": 0.136, "its_standard_error_over_the_cells": 0.001, "by_cell_at_300_k_w_per_m_k": {"1": 0.132, "2": 0.134, "3": 0.134, "4": 0.136, "5": 0.14, "6": 0.14}, "thermal_diffusivity_at_300_k_mm2_per_s": 0.111, "by_temperature_w_per_m_k": {"100 K": 0.128, "150 K": 0.133, "200 K": 0.135, "250 K": 0.135, "300 K": 0.136, "400 K": 0.136, "500 K": 0.137, "600 K": 0.137}, "notes_on_the_results": {"cautions": ["In cells 5 and 6, some interpolated modes away from Γ are imaginary, and are left out."]}}, "minimum_thermal_conductivity": {"method": "Cahill and Pohl's formula, for comparison, with the speeds of sound from Voigt's averages of VASP's r²SCAN+rVV10 elastic constants. For those a learned potential proposed how the ions follow a strain.", "known_error": "It reads high. For about 35 chalcogenides, the value at 300 K was a median 1.3 times the measured one, and 1.1 to 2.1 for eight in ten. Such cells' Young's moduli average about 14% under the measured ones, so the speeds are probably a little low.", "longitudinal_and_transverse_speeds_km_per_s": [2.09, 1.11], "at_300_k_w_per_m_k": 0.23, "at_high_temperature_w_per_m_k": 0.24}, "thermodynamics": {"method": "Our harmonic sums over the same r²SCAN+rVV10 modes of our DFT code, at constant volume.", "known_error": "They weren't checked against measurements. They leave out anharmonicity, expansion, the glass transition and the configurational entropy.", "heat_capacity_j_per_g_k": {"100 K": 0.199, "150 K": 0.225, "200 K": 0.237, "250 K": 0.242, "300 K": 0.246, "400 K": 0.249, "500 K": 0.251, "600 K": 0.252}, "vibrational_entropy_at_300_k_j_per_k_and_mole_of_atoms": 47.2, "zero_point_energy_mev_per_atom": 20.7}, "vibrations": {"method": "Our sums over the same harmonic r²SCAN+rVV10 modes and Allen–Feldman diffusivities of our DFT code, with the cells pooled. A participation ratio is 1 where all atoms share a mode's energy equally.", "known_error": "They weren't checked against measurements. In four cells of various glasses, VASP's wavenumbers agreed within about 5 cm⁻¹ (root mean square). So small a cell describes the lowest band poorly, and overstates a localised mode's participation ratio.", "columns": ["per cent of the modes", "their mean diffusivity in mm²/s", "per cent of the conductivity at 300 K", "their mean participation ratio at Γ", "per cent of the infrared intensity at Γ, by the Born charges of cell 6"], "by_wavenumber_per_cm": {"0 to 20": [4.0, 0.411, 15.3, 0.4, 1.8], "20 to 40": [12.5, 0.247, 28.7, 0.49, 4.8], "40 to 60": [13.9, 0.176, 22.8, 0.48, 5.6], "60 to 80": [13.4, 0.125, 15.5, 0.44, 11.3], "80 to 100": [11.5, 0.087, 9.2, 0.36, 11.4], "100 to 120": [7.8, 0.052, 3.7, 0.25, 10.2], "120 to 140": [4.7, 0.028, 1.2, 0.12, 10.6], "140 to 160": [4.1, 0.014, 0.5, 0.07, 4.5], "160 to 180": [4.4, 0.018, 0.7, 0.08, 12.9], "180 to 200": [5.9, 0.018, 0.9, 0.09, 8.4], "200 to 220": [6.8, 0.013, 0.8, 0.09, 4.6], "220 to 240": [5.4, 0.009, 0.4, 0.07, 7.2], "240 to 260": [3.8, 0.006, 0.2, 0.06, 3.8], "260 to 280": [1.7, 0.004, 0.0, 0.04, 3.0], "280 to 300": [0.1, 0.0, 0.0, 0.03, 0.0]}}, "run_times": ["r²SCAN+rVV10 relaxation, perturbation theory and Allen–Feldman sums in our DFT code, 5 runs (97 to 103 atoms): 979 to 3,489 s each on 16 vCPUs (AMD EPYC).", "r²SCAN+rVV10 relaxation, perturbation theory with a field and Allen–Feldman sums in our DFT code (103 atoms): 3,452 s on 16 vCPUs (AMD EPYC)."]}